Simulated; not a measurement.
{"material": "ZnO with Ca on 25% of the cation sites, as a (0001) film at -3% biaxial strain", "series": ["ZnO with 12 X on cation sites, in a cell of 48 formula units, as a film at -3% strain: the element X changes", "ZnO with n Ca on cation sites, in a cell of 48 formula units, as a film at -3% strain: the number n changes", "ZnO with 12 Ca on cation sites, in a cell of 48 formula units, as a film: the strain changes"], "method": "Plane-wave PAW DFT in our DFT code, with static nuclei, in a neutral periodic cell of 48 formula units, Zn36Ca12O48. Structures were searched with the learned potential PET-MAD, which also proposed the steps, and relaxed on r²SCAN+rVV10's forces at the k-point (¼, ¼, ¼). Values in r²SCAN, PBEsol and LDA are each relaxed again in that functional, on its own lattice, and HSE06's are single points on the r²SCAN+rVV10 structures. Energies, gaps and charges are taken on four k-points that include Γ, after a search for lower electronic states, which also tries spin in the main method, and in the others if the gap is narrow. A gap is between the last filled and the first empty level there, a defect's included. The smooth cutoff is centred at 570 eV, or 510 eV in HSE06. The film is a bulk cell with no surfaces, whose plane is held at this strain from the same composition's stress-free wurtzite phase (positive is tensile). Its height is free. The cations are in one fixed quasi-random arrangement. Coordinations are Hoppe's effective ones, with their weighted bond lengths. The layered structure is the wurtzite's own cell, relaxed with each column's mean buckling held at zero, so it needn't be a minimum. Two cells' levels are lined up by the mean electrostatic potential at their O atoms. There is no vibrational, surface or interface energy.", "known_errors": ["The checks against measurements give mean differences, for r²SCAN+rVV10 unless another method is named. Our marks were set beforehand. A value's is in brackets, and changes between compositions or stresses have to be within 50% of their size, with 80% going the right way.", "The lattice constant a, against AlScN and GaScN films: 0.8% off on 13 values (mark 1%); the changes are 31% off; 9 of 9 go the right way. This met our marks.", "The ratio c/a, against AlScN, AlBN, GaScN and ZnMgO films: 0.9% off on 20 values (mark 1.5%); the changes are 33% off; 12 of 12 go the right way. This met our marks.", "The HSE06 gap, against AlScN, AlBN, AlYN and ZnMgO films: 12% off on 13 values (mark 10%); the changes are 39% off; 7 of 8 go the right way. This missed our marks.", "The dopant's share past which rock salt is lower than wurtzite, against where it first appears in films: 33% off on 4 values (mark 25%). This missed our marks. It's 49% against 35 to 40% in AlScN, 37% against 58% in ZnMgO, and 19% against 30% in AlCrN.", "Other dopants weren't checked, nor the effects of vacancies or strain.", "VASP's r²SCAN+rVV10 differs by 1% on 7 energies (of 339 meV per formula unit on average).", "In undoped crystals, on 33 energies (of 350 meV per formula unit on average), the differences from the RPA are 3% for r²SCAN+rVV10, 5% for r²SCAN, 9% for PBEsol, 6% for LDA and 4% for HSE06.", "A doped cell's stress-free phases are searched twice, the second time harder. So a lower form may remain.", "Another quasi-random arrangement of the dopants changed 36 energies between phases by 5% on average, and 27 meV per formula unit at most."], "energy_over_the_wurtzite_phase_meV_per_formula_unit": {"layered hexagonal (held flat)": {"r²SCAN+rVV10": 276.2, "r²SCAN": 267.4, "PBEsol": 259.5, "LDA": 284.4, "HSE06": 286.7, "methods_agree_on_the_sign": "yes"}}, "lowest_of_these": {"r²SCAN+rVV10": "wurtzite", "r²SCAN": "wurtzite", "PBEsol": "wurtzite", "LDA": "wurtzite", "HSE06": "wurtzite"}, "changes": {"from": "ZnO with Ca on 25% of the cation sites, as a (0001) film at 0% biaxial strain", "the layered hexagonal (held flat) phase's energy over the wurtzite phase's, in meV per formula unit": {"r²SCAN+rVV10": 121.5, "r²SCAN": 103.3, "PBEsol": 93.7, "LDA": 113.4, "HSE06": 85.1, "methods_agree_on_the_sign": "yes"}, "the wurtzite phase's gap, in eV": {"r²SCAN+rVV10": -0.02, "r²SCAN": -0.02, "PBEsol": -0.03, "LDA": -0.04, "HSE06": 0.01, "methods_agree_on_the_sign": "too close to tell"}, "the wurtzite phase's last filled and first empty levels, in eV": {"HSE06": [0.07, 0.07]}}, "phases": {"wurtzite": {"search": "PET-MAD relaxed 17 starts, of which 17 kept this phase, and r²SCAN+rVV10 refined 1.", "r²SCAN+rVV10": {"a_A": 3.269, "c_A": 5.419, "c_over_a": 1.658, "mean_u": 0.3739, "least_and_most_buckling_of_a_column_A": [0.43, 0.78], "volume_per_cation_site_A3": 25.08, "by_element": {"Zn": {"coordination": 4.0, "bond_A": 1.963, "bader_charge_e": 1.27}, "Ca": {"coordination": 4.0, "bond_A": 2.202, "bader_charge_e": 1.53}, "O": {"coordination": 3.7, "bond_A": 1.995, "bader_charge_e": -1.33}}, "mean_stress_in_the_plane_GPa": -4.3}, "r²SCAN": {"a_A": 3.277, "c_A": 5.439}, "PBEsol": {"a_A": 3.264, "c_A": 5.444}, "LDA": {"a_A": 3.224, "c_A": 5.375}, "gap_eV": {"r²SCAN+rVV10": 1.86, "r²SCAN": 1.9, "PBEsol": 1.4, "LDA": 1.48, "HSE06": 3.16}}, "layered hexagonal (held flat)": {"r²SCAN+rVV10": {"a_A": 3.269, "c_A": 5.451, "c_over_a": 1.667, "mean_u": 0.5, "least_and_most_buckling_of_a_column_A": [0.0, 0.0], "volume_per_cation_site_A3": 25.23, "by_element": {"Zn": {"coordination": 3.4, "bond_A": 1.897, "bader_charge_e": 1.25}, "Ca": {"coordination": 4.4, "bond_A": 2.216, "bader_charge_e": 1.54}, "O": {"coordination": 3.1, "bond_A": 1.93, "bader_charge_e": -1.32}}, "mean_stress_in_the_plane_GPa": -11.5}, "r²SCAN": {"a_A": 3.277, "c_A": 5.601}, "PBEsol": {"a_A": 3.264, "c_A": 5.643}, "LDA": {"a_A": 3.224, "c_A": 5.505}, "gap_eV": {"r²SCAN+rVV10": 1.73, "r²SCAN": 1.75, "PBEsol": 1.29, "LDA": 1.35, "HSE06": 2.95}, "last_filled_and_first_empty_levels'_shifts_from_the_wurtzite_phase_eV": {"HSE06": [0.19, -0.01]}}}, "r²SCAN+rVV10_structure_of_the_wurtzite_phase": {"cell_A": [[9.808, 0.0, 0.0], [0.0, 11.325, 0.0], [0.0, 0.0, 10.838]], "fractional_positions": {"Zn": "0.0061 0.0078 0.9901; 0.1662 0.2506 0.0034; 0.9980 0.1636 0.2481; 0.1634 0.4145 0.2408; 0.9885 0.0030 0.5010; 0.1456 0.2549 0.4989; 0.9920 0.1702 0.7492; 0.1606 0.4138 0.7534; 0.9983 0.4934 0.9917; 0.0028 0.6736 0.2536; 0.1536 0.9264 0.2631; 0.9898 0.4985 0.5041; 0.1556 0.7507 0.4997; 0.9868 0.6605 0.7364; 0.1578 0.9169 0.7389; 0.3268 0.1834 0.2660; 0.5119 0.4126 0.2634; 0.5096 0.2473 0.4973; 0.3298 0.4960 0.0092; 0.4959 0.7499 0.9904; 0.5116 0.9270 0.2618; 0.5052 0.7459 0.5061; 0.5054 0.9125 0.7396; 0.8373 0.2458 0.9945; 0.6766 0.1603 0.2649; 0.6787 0.9936 0.5044; 0.8322 0.2486 0.5070; 0.6727 0.1592 0.7439; 0.8412 0.4154 0.7543; 0.6673 0.5056 0.9967; 0.8306 0.7425 0.9891; 0.8459 0.9207 0.2473; 0.6781 0.5035 0.5092; 0.8330 0.7510 0.4984; 0.6774 0.6720 0.7494; 0.8447 0.9143 0.7441", "Ca": "0.1263 0.7557 0.9984; 0.3334 0.9914 0.0293; 0.5149 0.2617 0.0214; 0.3351 0.0002 0.4772; 0.3218 0.1541 0.7535; 0.5114 0.4128 0.7416; 0.3332 0.6728 0.2362; 0.3206 0.4915 0.4876; 0.3263 0.6723 0.7591; 0.6822 0.9874 0.9942; 0.8464 0.4135 0.2477; 0.6715 0.6808 0.2446", "O": "0.0037 0.0055 0.1750; 0.1606 0.2482 0.1871; 0.9905 0.1639 0.4310; 0.1314 0.4098 0.4186; 0.9978 0.0091 0.6818; 0.1460 0.2562 0.6799; 0.0038 0.1714 0.9321; 0.1669 0.4144 0.9383; 0.0209 0.5179 0.1712; 0.1525 0.7703 0.1974; 0.9933 0.6610 0.4345; 0.1399 0.9119 0.4401; 0.0009 0.4960 0.6845; 0.1416 0.7538 0.6816; 0.9707 0.6448 0.9146; 0.1635 0.9306 0.9188; 0.3323 0.0089 0.2413; 0.5073 0.2438 0.2238; 0.3251 0.1966 0.4475; 0.5219 0.4143 0.4455; 0.3329 0.9743 0.6797; 0.5095 0.2300 0.6772; 0.3323 0.1719 0.9575; 0.4977 0.4366 0.9410; 0.3406 0.4785 0.1959; 0.5014 0.7820 0.1679; 0.3307 0.6831 0.4452; 0.5268 0.9048 0.4382; 0.3185 0.4926 0.6887; 0.5155 0.7472 0.6854; 0.3242 0.6647 0.9707; 0.4968 0.9075 0.9196; 0.6757 0.0009 0.1988; 0.8318 0.2329 0.1767; 0.6735 0.1587 0.4457; 0.8303 0.4110 0.4500; 0.6763 0.9935 0.6877; 0.8308 0.2529 0.6886; 0.6795 0.1680 0.9238; 0.8289 0.4122 0.9403; 0.6582 0.4969 0.1783; 0.8556 0.7621 0.1691; 0.6699 0.6639 0.4465; 0.8365 0.9120 0.4294; 0.6932 0.5113 0.6893; 0.8337 0.7549 0.6784; 0.6625 0.6695 0.9350; 0.8657 0.9012 0.9239"}}, "run_times": ["one phase's search with PET-MAD, and its r²SCAN+rVV10 relaxations in our DFT code, 2 runs (96 atoms): 131 to 190 s each on 8 vCPUs (AMD EPYC, Intel Xeon).", "one phase's r²SCAN+rVV10 relaxations in our DFT code as a clamped film, with starts and steps from PET-MAD (96 atoms): 91 s on 8 vCPUs (AMD EPYC).", "one route's r²SCAN+rVV10 relaxations and elastic bands in our DFT code, with starts and steps from PET-MAD (96 atoms): 1,873 s on 8 vCPUs (AMD EPYC 9755).", "r²SCAN+rVV10 single points in our DFT code, with a search for lower electronic states and Bader charges (96 atoms): 444 s on 8 vCPUs (AMD EPYC 9755).", "the phases, bands and saddle relaxed again in r²SCAN, in our DFT code, with steps from PET-MAD (96 atoms): 1,124 s on 8 vCPUs (AMD EPYC 9755).", "r²SCAN single points in our DFT code, with a search for lower electronic states (96 atoms): 118 s on 8 vCPUs (AMD EPYC 9755).", "the phases, bands and saddle relaxed again in PBEsol, in our DFT code, with steps from PET-MAD (96 atoms): 1,030 s on 8 vCPUs (AMD EPYC 9755).", "PBEsol single points in our DFT code, with a search for lower electronic states (96 atoms): 108 s on 8 vCPUs (AMD EPYC 9755).", "the phases, bands and saddle relaxed again in LDA, in our DFT code, with steps from PET-MAD (96 atoms): 1,150 s on 8 vCPUs (AMD EPYC 9755).", "LDA single points in our DFT code, with a search for lower electronic states (96 atoms): 86 s on 8 vCPUs (AMD EPYC 9755).", "HSE06 single points in our DFT code, with a search for lower electronic states (96 atoms): 30 s on one H100."]}